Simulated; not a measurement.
{"formula": "Ti4InC3", "space_group": "P6_3/mmc", "property": "relaxed structure and formation energy", "method": {"name": "r²SCAN", "program": "dft", "known_error": "On alloys and other crystals with few anions or none in our tests, it missed measured formation enthalpies by 0.05 eV per atom and volumes by 1.5% on average. Its competing phases and elements may have used any of our builds. Put on one zero, their energies agreed within 0.13 meV per atom in nine of ten, but about one magnetic run in fifty ended in another state."}, "notes": ["A learned potential took the relaxation's first steps, and DFT finished it. No distortion of lower symmetry was looked for, except any that an order of spins or orbitals brings, so the crystal may be unstable against one.", "The hull is built from a list of measured and predicted phases of these elements, in the same method. Most of those were relaxed by a learned potential and then loosely by DFT, which in a few left the potential's cell as it was.", "In our tests the cohesive energies of 22 transition metals missed by 0.4 eV per atom on average, and a compound carries its elements' errors in proportion.", "The states at the Fermi level are averaged over about 0.1 eV.", "A label such as Ti1 counts that element's sites, in the structure's order.", "The formation energy is relative to ω-Ti (lower in r²SCAN than its usual form), tetragonal In and graphite.", "Our list of phases has no other structure of this formula, so none was compared."], "structure": {"cell": {"a": 3.11, "c": 24.022}, "sites": [["Ti", "4e", 0, 0, 0.1484], ["Ti", "4f", "1/3", "2/3", 0.0494], ["In", "2c", "1/3", "2/3", 0.25], ["C", "2a", 0, 0, 0], ["C", "4f", "1/3", "2/3", 0.6058]], "relaxed_in": "r²SCAN", "before_relaxation": {"source": "a calculated one from the Open Quantum Materials Database", "space_group": "P6_3/mmc", "cell": {"a": 3.119, "c": 24.025}, "sites": [["Ti", "4e", 0, 0, 0.1485], ["Ti", "4f", "1/3", "2/3", 0.0494], ["In", "2c", "1/3", "2/3", 0.25], ["C", "2a", 0, 0, 0], ["C", "4f", "1/3", "2/3", 0.6054]]}}, "values": {"formation_energy_eV_per_atom": -0.91, "energy_above_hull_meV_per_atom": 1, "cohesive_energy_eV_per_atom": 6.41, "band_gap_eV": 0.0, "states_at_fermi_level_per_eV_per_atom": 0.26, "unenhanced_sommerfeld_coefficient_mJ_per_K2_per_mol_of_atoms": 0.62, "density_g_per_cm3": 5.65, "volume_Å3_per_atom": 12.57, "magnetic_order": "none", "dimensions_of_bonding": 3, "is_polar": false, "nearest_neighbours_Å": {"Ti–C": 2.07, "Ti–In": 3.03}, "neighbours": {"Ti1": "3 C at 2.07 Å, 9 Ti (3 at 2.98 and 6 at 3.11 Å) and 3 In at 3.03 Å", "Ti2": "6 C (3 at 2.15 and 3 at 2.25 Å) and 12 Ti (6 at 2.98 and 6 at 3.11 Å) [TiC₆ octahedron]", "In": "6 Ti at 3.03 Å and 6 In at 3.11 Å [anticuboctahedron]", "C1": "6 Ti at 2.15 Å", "C2": "6 Ti (3 at 2.07 and 3 at 2.25 Å)"}, "lowest_mixture_of_other_formulas": [{"formula": "Ti3InC2", "space_group": "P6_3/mmc", "share_of_atoms": 0.75, "formation_energy_eV_per_atom": -0.887, "structure_is_by_analogy": true}, {"formula": "TiC", "space_group": "Fm-3m", "share_of_atoms": 0.25, "formation_energy_eV_per_atom": -0.98, "structure_is_from": "the Materials Project"}], "energy_above_that_mixture_meV_per_atom": 1}, "notes_on_the_results": {"notes": ["Through its 3 C, Ti1 shares edges with 3 Ti, and corners with 9 Ti (Ti–C–Ti 98 to 173°). Through its 6 C, Ti2 shares edges with 12 Ti, and corners with 6 Ti (Ti–C–Ti 173 to 180°). That count leaves out In.", "No lower state came from starting with parallel spins.", "Its electrons could fill whole bands, but these overlap the next by at least 1.88 eV."]}, "run_times": {"relaxation_and_ground_state": ["The learned potential PET-MAD, first guess at the structure, which DFT may not use (16 atoms): 13 s on 4 vCPUs (AMD EPYC).", "r²SCAN single point, 5 runs (16 atoms): from 12 s (64 k-points, spin-polarised) to 24 s (512 k-points) on 4 vCPUs (AMD EPYC), summing to 86 s.", "r²SCAN relaxation (16 atoms, 288 k-points, 6 steps): 8 s on 16 vCPUs (AMD EPYC).", "r²SCAN single point with band energies (16 atoms, 338 k-points, bands at 116 k-points): 12 s on 16 vCPUs (AMD EPYC).", "Together these used 12 vCPU-minutes."]}}